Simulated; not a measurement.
{"formula": "Na2TlGaF6", "space_group": "R3", "property": "refractive index and optical absorption", "method": {"name": "r²SCAN by independent particles, moved to HSE06's gap, without excitons, local fields, phonons or spin–orbit coupling", "program": "dft", "known_error": "In our tests on 54 crystals with direct gaps over 1.2 eV, it missed the refractive index measured below the gap by 3% on average, while Abbe numbers were about a quarter too high, and absorption near the edge was often only half the measured."}, "notes": ["If p, d or f levels of Tl form a band edge, spin–orbit coupling mixes them, which can shrink the spread between polarisations.", "The onsets share the error of HSE06's gap. In our tests on ten halides of Tl or Pb, HSE06 without spin–orbit coupling missed the measured gap by 0.3 eV on average, either way.", "In our tests on five halides of Tl or Pb, HSE06's gap with the coupling was 0.4 to 1.0 eV narrower than the measured one.", "Coordinates of k are in the reciprocal axes of the conventional cell.", "The remaining notes are on the crystal's structure and ground state.", "Without spin–orbit coupling, the gap in r²SCAN of a halide of Tl or Pb is typically about 10% too narrow.", "With spin–orbit coupling a gap in r²SCAN is usually too narrow, so it needn't be nearer the real one than the gap without."], "caution": "Some of these results are doubtful; see the notes after them.", "structure": {"cell": {"a": 5.717, "c": 15.717}, "sites": [["Na", "3a", 0, 0, 0], ["Na", "3a", 0, 0, 0.4749], ["Tl", "3a", 0, 0, 0.2094], ["Ga", "3a", 0, 0, 0.6741], ["F", "9b", 0.046, 0.6017, 0.2635], ["F", "9b", 0.0643, 0.3726, 0.403]], "relaxed_in": "r²SCAN", "starting_structure": "a calculated one from the Alexandria database"}, "values": {"refractive_index_at_long_wavelengths": 1.54, "electronic_permittivity": 2.37, "refractive_index_at_589_nm": 1.56, "birefringence_at_long_wavelengths": 0.003, "birefringence_at_589_nm": 0.001, "abbe_number": 42, "onset_of_direct_absorption_at_1_per_μm_eV": 6.04, "onset_above_band_gap_eV": 0.25, "onset_of_direct_absorption_at_10_per_μm_eV": 6.36, "direct_absorption_at_589_nm_per_μm": 0, "efficiency_of_an_ideal_solar_cell_0.5_μm_thick_by_direct_absorption_percent": 0.0}, "ground_state": {"method": "r²SCAN", "program": "dft", "energy_above_hull_meV_per_atom": 60, "magnetic_order": "none"}, "notes_on_the_results": {"notes": ["Every transition is moved up by 0.83 eV, which makes the least direct gap 6.04 eV, as in HSE06. The band gap in HSE06 is 5.79 eV, and without phonons nothing is absorbed between the two.", "The transition across r²SCAN's least direct gap, at the zone-boundary point k = (0, 0, 1.5), is allowed: its Kane energy 2|p|²/m is 2.35 eV, as a mean over polarisations (0.00 across c and 7.1 along c).", "Some polarisation reaches 1 per μm at 6.04 eV, and at 6.43 eV all of them do, a spread of 0.40 eV. By axis, it is first reached at 6.43 eV across c and 6.04 eV along c.", "Up to 13 eV, the mean ε₂, smoothed by 0.1 eV, has peaks of 3.1 at 6.8 eV, 2.2 at 7.4 eV, 2.4 at 8.6 eV and 0.95 at 11.2 eV.", "Spin–orbit coupling, which is left out, narrows the least direct gap by 0.18 eV, and may move the onsets by as much."]}, "run_times": {"this_property": ["HSE06 single point with band energies (10 atoms, 50 k-points, bands at 3 k-points): 29 s on 16 vCPUs (Intel Xeon).", "r²SCAN single point with independent-particle optics (10 atoms, 5×5×5 k-mesh, 75 bands, k·p interpolation between the k-points): 48 s on 4 vCPUs (Intel Xeon).", "r²SCAN single point with independent-particle optics (10 atoms, 5×5×5 k-mesh, 1 k-point for the optics, 20 empty bands): 26 s on 4 vCPUs (Intel Xeon).", "Together these used 13 vCPU-minutes."]}}